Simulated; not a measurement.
{"formula": "Y4AsP3", "space_group": "Cmmm", "property": "Bader charges", "method": {"name": "r²SCAN, with Bader's analysis of the density", "program": "our DFT code", "known_error": "In our tests on over 100 crystals, our DFT code's and VASP's mean charges of an element differed by 0.01 e in the median, and by about 0.3 e at most, in perchlorates, where our DFT code's match a calculation with all the electrons."}, "notes": ["A Bader charge is not an oxidation state: in a salt it's usually smaller, and in an alloy it also counts how the atoms share the space.", "Our own script averages the atoms' charges, and gives any maximum of the density on a bond between two like atoms of a non-metal or metalloid to those atoms.", "Electrons between the atoms, as in an electride, count as an atom's unless the density has a maximum there."], "values": {"mean_charges_e": {"Y": 1.85, "As": -1.8, "P": -1.87}, "mean_basin_volumes_Å3": {"Y": 15.2, "As": 32.6, "P": 31.3}}, "structure": {"cell": {"a": 8.088, "b": 11.437, "c": 4.043}, "sites": [["Y", "4g", 0.2461, 0, 0], ["Y", "4j", 0, 0.2481, 0.5], ["As", "2c", 0.5, 0, 0.5], ["P", "2d", 0, 0, 0.5], ["P", "4e", 0.25, 0.25, 0]], "relaxed_in": "r²SCAN", "starting_structure": "a calculated one from the Alexandria database"}, "ground_state": {"method": "r²SCAN", "program": "our DFT code", "energy_above_hull_meV_per_atom": 4, "magnetic_order": "none"}, "run_times": {"this_property": ["Our DFT code, r²SCAN single point with Bader charges (8 atoms, 432 k-points): 22 s on 4 vCPUs (AMD EPYC)."]}}